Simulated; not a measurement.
{"step": "the O vacancy + H₂ → 2 H on its cations", "site": "a vacancy of O", "place": "0.7 Å into the amorphous Al₂O₃ from interface 2, β-Ga₂O₃(-201) over amorphous Al₂O₃", "stack": "amorphous Al₂O₃ on β-Ga₂O₃(-201)", "series": ["the reactions of one O vacancy (at O254, a vacancy of O) in a stack of amorphous Al₂O₃ on β-Ga₂O₃(-201), by the reagent"], "model": "The clean cell has 270 atoms and is 10.6 × 10.6 Å in the plane. It repeats 14 Å of β-Ga₂O₃ and 11 Å of amorphous Al₂O₃, with no vacuum. The periodic stack has 14 Å of β-Ga₂O₃(-201), at its own lattice, and 11 Å of amorphous Al₂O₃, with two abrupt interfaces and no hydrogen. The glass was melted and quenched between the crystal's faces, with springs to keep the crystal whole, on the learned potential NEP89, and then annealed on the learned potential PET-MAD, while a restraint kept the layers from polarising along the normal. This one was chosen from 8 that r²SCAN relaxed, by their energies, gaps, built-in fields and odd coordinations. r²SCAN aged it by keeping whichever of 350 local disturbances lowered it, and relaxed its atoms and its period. It keeps a mean in-plane tension of 4 GPa, the interfaces' own included. It is one model of many possible local structures. The Al₂O₃ has partly ordered, following the crystal, with its O in five planes, so it is no true glass, though its band edges are taken as the glass's.", "method": "Plane-wave PAW DFT in our DFT code, with waves that fade out about a cutoff of 510 eV and end at 561, the one k-point (¼, ¼, ¼) and 0.01 eV of Gaussian smearing. A model of springs sketched routes for this step, with its possible partners and the sides from which they meet. A learned potential followed those, and proposed 2 routes. The meta-GGA r²SCAN took a single point at each one's top, and relaxed the ends of each, with all atoms free in a fixed lattice. It ran a climbing-image nudged elastic band of five inner images on 2 of them, and the one with about the lowest top is given, with a preference for the named bonds and for low ends. The screened hybrid HSE06 then relaxed that route's ends and band again. The values in the double range-separated hybrid HISS are single points on HSE06's structures. The values in r²SCAN+rVV10 and the GGA RPBE are single points on r²SCAN's structures. The periodic images of each stage's fitted dipole are removed by this study's own model of layered dielectrics. Every functional's start, top and end were solved with a search for lower electronic states. This is one step at one site of one model, and another mechanism can be lower. The energies have no vibrations, tunnelling or temperature.", "known_errors": "Against 10 measured activation energies of H₂'s reaction with dangling bonds and of the H's loss, with zero-point terms, HSE06 was 0.35 eV off on average (16% of their size). That missed our marks, but beat predicting no change between like cases. The others' mean misses were: HISS 0.36 eV (17%), r²SCAN 0.39 eV (18%). At the Si and Ge of a channel, its barriers counted from H₂ in the gas were on average 0.33 eV too low (21%), and its energies to free an H atom 0.48 eV too high (18%). Some of the measured barriers count from H₂ dissolved in the oxide, which could move that first error by 0.1 eV (6%) either way. Those are all in Si, SiGe, SiC or SiO₂, and no other material's, passivant's or step's energy was checked. In 162 cases drawn at random, a wider search from another seed found a top over 0.1 eV lower in r²SCAN for 11, by up to 1.05 eV (65% of its barrier). In 124 cases, VASP's r²SCAN barrier on the same structures differed by 0.01 eV on average (0.9%). A site alone was relaxed once from the clean stack's structure, with no search for lower forms. ", "conventions": "The reaction energy is the end's less the start's. Each is this route's own local minimum, with the reactants or the products side by side, and their lowest form can lie well under it. Atoms keep their numbers in the clean stack, but for added ones and the site's own H, which follow those, and z runs across the layers. Each near atom is given in one periodic image, so a bond may cross the cell's edge. An IAO charge is an atom's charge in our DFT code's intrinsic atomic orbitals.", "bonds_in_HSE06": {"broken": ["H271–H272"], "formed": ["Ga1–H271", "Ga3–H272"]}, "barrier_eV": {"HSE06": 0.31, "HISS": 0.33, "r²SCAN": 0.25, "r²SCAN+rVV10": 0.24, "RPBE": 0.3}, "reverse_barrier_eV": {"HSE06": 1.88, "HISS": 2.26, "r²SCAN": 1.79, "r²SCAN+rVV10": 1.76, "RPBE": 1.33}, "reaction_energy_eV": {"HSE06": -1.58, "HISS": -1.93, "r²SCAN": -1.55, "r²SCAN+rVV10": -1.52, "RPBE": -1.03}, "eV over the neutral site alone and H₂ in the gas": {"start": {"HSE06": 1.68, "HISS": 1.67, "r²SCAN": 1.65, "r²SCAN+rVV10": 1.54, "RPBE": 2.0}, "top": {"HSE06": 1.98, "HISS": 2.0, "r²SCAN": 1.9, "r²SCAN+rVV10": 1.79, "RPBE": 2.3}, "end": {"HSE06": 0.1, "HISS": -0.26, "r²SCAN": 0.11, "r²SCAN+rVV10": 0.03, "RPBE": 0.96}}, "agreement_of_the_functionals": {"spread_of_the_barrier": "0.09 eV, or 29% of HSE06's barrier", "all_give_the_reaction_energy_one_sign": true}, "paths": {"HSE06": {"distance_along_it_angstrom": [0.0, 0.85, 1.65, 2.5, 3.37, 4.2, 4.99], "uncorrected_energy_eV": [0.0, 0.3, -0.61, -0.72, -0.72, -1.19, -1.58], "lengths_angstrom": {"Ga1–H271": [3.3, 3.02, 2.57, 1.83, 1.63, 1.56, 1.54], "Ga3–H271": [2.4, 1.89, 1.65, 1.95, 2.2, 2.33, 2.53], "Ga3–H272": [3.12, 2.82, 3.21, 3.27, 2.73, 1.94, 1.6], "Al178–H272": [2.42, 2.54, 2.7, 2.71, 2.33, 2.09, 2.04], "Al185–H271": [2.39, 2.41, 2.56, 2.5, 2.42, 2.39, 2.5], "H271–H272": [0.75, 1.02, 1.92, 2.32, 1.98, 1.8, 1.82]}}, "r²SCAN": {"distance_along_it_angstrom": [0.0, 0.8, 1.64, 2.34, 3.21, 4.12, 4.91], "uncorrected_energy_eV": [0.0, 0.25, -0.66, -0.75, -0.67, -1.12, -1.55], "lengths_angstrom": {"Ga1–H271": [3.24, 2.98, 2.48, 1.89, 1.65, 1.55, 1.53], "Ga3–H271": [2.34, 1.88, 1.66, 1.89, 2.16, 2.32, 2.53], "Ga3–H272": [3.08, 2.8, 3.21, 3.31, 2.8, 1.97, 1.59], "Al178–H272": [2.43, 2.54, 2.71, 2.74, 2.37, 2.06, 2.02], "Al185–H271": [2.39, 2.41, 2.56, 2.52, 2.43, 2.39, 2.47], "H271–H272": [0.76, 1.03, 1.98, 2.36, 2.02, 1.81, 1.81]}}}, "hydrogen's_vibrations_in_r²SCAN": {"moving_atoms_with_all_others_held": ["H271", "H272"], "harmonic_modes_per_cm": {"start": [424, 689, 828, 987, 1103, 3980], "top": ["342i", 872, 1094, 1259, 1299, 1509], "end": [739, 839, 1085, 1184, 1718, 2079], "H₂ in the gas": [4437]}, "zero_point_energy_to_add_eV": {"barrier": {"H": -0.123, "D": -0.087}, "top_over_H₂_in_the_gas": {"H": 0.1, "D": 0.07}, "reverse_barrier": {"H": -0.1, "D": -0.071}, "reaction_energy": {"H": -0.023, "D": -0.016}}}, "rates": {"about": "Estimates as (kT/h) exp(−barrier/kT), with any zero-point term above, and with no entropy or tunnelling. They are for atoms that already lie as at that end, so the supply of a reactant isn't in them. A barrier under 0.15 eV has none, nor has a path with no top between its ends, or an end that is held or that lies over a dip. The isotope ratio is from the harmonic partition functions of the modes above. An error of 0.1 eV is a factor of 18 at 125 °C, and of 6 at 400 °C.", "forward at 125 °C": {"log10_per_second": {"HSE06": 10.6, "HISS": 10.3, "RPBE": 10.7}, "spread_in_decades": 0.4, "rate_over_that_with_D_for_every_moving_H": 3.7}, "forward at 400 °C": {"log10_per_second": {"HSE06": 11.7, "HISS": 11.6, "RPBE": 11.8}, "spread_in_decades": 0.2, "rate_over_that_with_D_for_every_moving_H": 2.5}, "reverse at 125 °C": {"log10_per_second": {"HSE06": -9.6, "HISS": -14.4, "r²SCAN": -8.5, "r²SCAN+rVV10": -8.1, "RPBE": -2.7}, "spread_in_decades": 11.7, "rate_over_that_with_D_for_every_moving_H": 2.5}, "reverse at 400 °C": {"log10_per_second": {"HSE06": -0.2, "HISS": -3.0, "r²SCAN": 0.5, "r²SCAN+rVV10": 0.7, "RPBE": 3.9}, "spread_in_decades": 6.9, "rate_over_that_with_D_for_every_moving_H": 1.8}}, "electrons_in_HSE06": {"gap of β-Ga₂O₃, eV": 4.19, "start": {"iao_charges": {"H271": 0.03, "H272": 0.04, "Al185": 1.28, "Ga3": 0.74, "Ga1": 0.89, "Al178": 1.22}, "localised orbitals over the valence edge of β-Ga₂O₃": [{"eV": 2.88, "spin": "both", "filling": 1.0, "largest_shares": {"Ga3": 0.19, "Ga1": 0.14, "H271": 0.1, "O146": 0.08}}]}, "top": {"iao_charges": {"H271": 0.01, "H272": -0.2, "Al185": 1.32, "Ga3": 0.77, "Ga1": 1.05, "Al178": 1.21}, "localised orbitals over the valence edge of β-Ga₂O₃": [{"eV": 3.07, "spin": "both", "filling": 1.0, "largest_shares": {"H272": 0.23, "H271": 0.15, "Ga3": 0.13, "O135": 0.05}}]}, "end": {"iao_charges": {"H271": -0.19, "H272": -0.2, "Al185": 1.35, "Ga3": 0.96, "Ga1": 0.95, "Al178": 1.25}, "localised orbitals over the valence edge of β-Ga₂O₃": [{"eV": 1.54, "spin": "both", "filling": 1.0, "largest_shares": {"H271": 0.24, "H272": 0.19, "O252": 0.11, "O216": 0.06}}]}}, "ends_in_HSE06": {"start": [{"atom": "H271", "bonds_angstrom": {"H272": 0.755}}, {"atom": "H272", "bonds_angstrom": {"H271": 0.755}}, {"atom": "Al185", "bonds_angstrom": {"O229": 1.763, "O127": 1.798, "O208": 1.869, "O135": 1.96}, "bond_angles_degrees": [86.4, 88.0, 95.0, 110.8, 121.5, 147.9]}, {"atom": "Ga3", "bonds_angstrom": {"O149": 1.895, "O146": 1.953, "O135": 2.01, "O216": 2.292}, "bond_angles_degrees": [77.2, 83.0, 100.2, 101.6, 110.7, 169.7]}, {"atom": "Ga1", "bonds_angstrom": {"O139": 1.914, "O147": 1.915, "O146": 2.004, "O204": 2.202, "O252": 2.286}}, {"atom": "Al178", "bonds_angstrom": {"O237": 1.816, "O216": 1.839, "O213": 1.861, "O207": 1.904, "O204": 1.913}}], "end": [{"atom": "H271", "bonds_angstrom": {"Ga1": 1.536}}, {"atom": "H272", "bonds_angstrom": {"Ga3": 1.6}}, {"atom": "Al185", "bonds_angstrom": {"O229": 1.75, "O127": 1.807, "O208": 1.835, "O135": 1.858}, "bond_angles_degrees": [87.7, 89.8, 100.4, 113.1, 124.1, 138.8]}, {"atom": "Ga3", "bonds_angstrom": {"H272": 1.6, "O149": 1.837, "O146": 1.914, "O135": 1.973, "O216": 2.209}}, {"atom": "Ga1", "bonds_angstrom": {"H271": 1.536, "O147": 1.843, "O139": 1.884, "O146": 1.947}, "bond_angles_degrees": [94.1, 95.9, 101.4, 105.5, 109.5, 147.4]}, {"atom": "Al178", "bonds_angstrom": {"O237": 1.844, "O213": 1.853, "O216": 1.857, "O207": 1.879, "O204": 1.914}}]}, "near_atoms_in_HSE06_angstrom": {"start": {"H272": [0.24, 0.08, -0.33], "H271": [0.26, -0.08, 0.4], "Al187": [-0.88, -1.54, -0.54], "Al151": [-1.49, 1.55, -0.49], "O208": [0.1, 2.15, 0.37], "O207": [0.81, -1.88, -0.91], "O257": [-1.68, -0.13, -1.31], "O267": [-1.3, -1.62, 1.18], "O229": [-1.9, 0.91, 1.16], "Al178": [2.35, -1.1, -0.1], "O213": [2.35, 0.56, -0.95], "Al185": [-0.49, 1.51, 2.02], "Al172": [1.81, 2.14, -0.31], "Ga3": [0.83, -1.18, 2.46], "O135": [-0.47, 0.07, 3.35], "O216": [2.15, -2.47, 1.1], "O252": [2.68, 2.61, 1.16], "Ga1": [2.7, 0.73, 2.46], "O204": [3.77, -0.58, 1.06], "Al173": [1.68, -2.64, -2.46], "Al157": [1.23, -3.79, 0.29], "O237": [3.27, -1.96, -1.41], "Al174": [3.46, -0.31, -2.4], "O149": [0.24, -2.86, 3.1], "O146": [2.58, -1.07, 3.32], "O139": [1.67, 1.93, 3.54], "O127": [-0.98, 2.63, 3.34], "Al188": [3.69, -2.2, 2.17], "Ga7": [0.17, 1.44, 4.65], "O147": [4.43, 1.16, 3.18]}, "top, those over 0.1 Å from the start": {"H272": [0.0, 0.0, 0.0], "H271": [0.56, -0.23, 0.82], "O257": [-1.86, -0.18, -1.36], "Al185": [-0.59, 1.52, 2.0], "Ga1": [2.86, 0.78, 2.5], "O204": [3.72, -0.5, 1.09], "O147": [4.53, 1.21, 3.21]}, "end, those over 0.1 Å from the start": {"H272": [0.67, -0.58, 1.02], "H271": [1.81, 0.77, 1.47], "O208": [0.13, 1.98, 0.35], "O267": [-1.43, -1.71, 1.17], "Ga3": [0.79, -1.33, 2.43], "O135": [-0.29, 0.11, 3.22], "O252": [2.77, 2.86, 1.08], "Ga1": [2.81, 0.81, 2.63], "O204": [3.8, -0.68, 1.01], "O146": [2.49, -1.01, 3.24], "O139": [1.78, 2.01, 3.65], "O147": [4.52, 1.23, 3.19]}}, "other_routes_in_r²SCAN": ["Its top lies 0.02 eV over the given one's."], "run_times": ["r²SCAN relaxation in our DFT code (270 atoms): 60 s on 16 vCPUs (AMD EPYC).", "r²SCAN single point with a search for lower states in our DFT code, 5 runs (269 to 271 atoms): 108 to 407 s each on 16 vCPUs (AMD EPYC, Intel Xeon).", "sketches of the reaction's routes from a model of springs: 4 s on 2 vCPUs (Intel Xeon).", "searches for saddles and their ends with a learned potential, and not DFT (271 atoms): 36 s on one shared H100.", "r²SCAN single point in our DFT code, 2 runs (271 atoms): 63 to 68 s each on 16 vCPUs (AMD EPYC, Intel Xeon 6975P-C).", "r²SCAN relaxation of a reaction's end in our DFT code, 5 runs (269 to 271 atoms): 116 to 300 s each on 16 vCPUs (AMD EPYC 9755, Intel Xeon, Intel Xeon 6975P-C, Intel Xeon Platinum 8259CL, Intel Xeon Platinum 8488C).", "r²SCAN elastic band in our DFT code, 2 runs (271 atoms): 911 to 1,742 s each on 16 vCPUs (AMD EPYC, Intel Xeon).", "HSE06 relaxation in our DFT code (270 atoms): 278 s on 16 vCPUs (AMD EPYC).", "HSE06 single point with a search for lower states in our DFT code (270 atoms): 558 s on 32 vCPUs (AMD EPYC).", "HSE06 relaxation of a reaction's end in our DFT code, 2 runs (271 atoms): 740 to 962 s each on 16 vCPUs (Intel Xeon).", "HSE06 elastic band in our DFT code (271 atoms): 6,524 s on 32 vCPUs (Intel Xeon).", "HSE06 single point with a search for lower states in our DFT code, 4 runs (269 to 271 atoms): 36 to 38 s each on one H100.", "HSE06 relaxation of a reaction's end in our DFT code (269 atoms): 17 s on one H100.", "HISS single point with a search for lower states in our DFT code, 4 runs (269 to 271 atoms): 50 to 54 s each on one H100.", "HISS single point with a search for lower states in our DFT code (270 atoms): 734 s on 32 vCPUs (AMD EPYC).", "RPBE single point with a search for lower states in our DFT code, 5 runs (269 to 271 atoms): 82 to 233 s each on 16 vCPUs (AMD EPYC, Intel Xeon).", "r²SCAN+rVV10 single point with a search for lower states in our DFT code, 5 runs (269 to 271 atoms): 129 to 326 s each on 16 vCPUs (AMD EPYC, Intel Xeon).", "r²SCAN displacements of hydrogen in our DFT code, 3 runs (271 atoms): 250 to 1,046 s each on 16 vCPUs (AMD EPYC, Intel Xeon)."]}